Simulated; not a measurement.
{"series": "Core levels of the products of the adsorption of aldehydes and ketones on α-cristobalite SiO₂(101) with 4.9 single silanols per nm²", "what_changes": "the groups on the carbonyl", "about": "These values are gathered from the members' own records, and the series may have further members that aren't given here. A pair of members is compared in the methods that have both. The methods disagree on it if two put it in opposite orders, each by more than any stated margin, and it's otherwise too close to tell if one is within that margin. Signs are counted likewise. A percentage is null where the mean size is within the margin. Agreement between methods doesn't show that they're right.", "quantities": [{"quantity": "O 1s binding energy from the clean face's vacuum level, in eV", "methods_and_checks": ["Plane-wave PAW DFT in VASP 6.6.1, as the difference of total energies with and without a core hole, corrected on a surface for the hole's periodic images. Each functional takes the same structure, which r²SCAN+rVV10 in our DFT code relaxed, mostly from a learned potential's proposal. Each element's binding energies are tied to one measured line, so the functionals' agreement on their size shows little, and it's their changes between members that test them. The runs have a frozen core, and on our test molecules r²SCAN's 2p shifts of Al, Si, P and S were on average 6 to 7% larger than all-electron PySCF's, by up to 0.6 eV, and some metals' were off by as large a share or more. A small shift whose initial- and final-state parts nearly cancel can be off by a larger one. A member with unlike atoms of an element gives the sort that its note names. Unless the quantity names an element, that atom can be of another element from one member to the next, as the one that binds comes first. Outside metals each face has its own zero, its vacuum level, so a change of binding energy between faces includes that of their potentials, and spectra wouldn't show it as it stands. Members can differ in their site and coverage, and their own records have the known errors."], "members": [{"member": "HCHO", "note": "1s of O in CH2O, bonded to C, and to Si of the surface; its sort is unchecked against measurements", "r²SCAN": 538.1, "HSE06": 538.09, "PBEsol": 538.13}, {"member": "MeCHO", "note": "1s of O in C2H4O, bonded to C, and to Si of the surface; its sort is unchecked against measurements", "r²SCAN": 537.88, "HSE06": 537.86, "PBEsol": 537.91}, {"member": "butanal", "note": "1s of O in C4H8O, bonded to C, and to Si of the surface; its sort is unchecked against measurements", "r²SCAN": 537.78, "HSE06": 537.77, "PBEsol": 537.81}], "agreement": {"margin": 0.1, "all methods": {"on_each_member's_sign": {"agree": 3, "disagree": 0}, "on_each_pair's_order": {"agree": 2, "disagree": 0, "too_close_to_tell": 1}}, "HSE06 against r²SCAN": {"on_each_member's_sign": {"agree": 3, "disagree": 0}, "on_each_pair's_order": {"agree": 2, "disagree": 0, "too_close_to_tell": 1}, "mean_difference": -0.0133, "mean_absolute_difference_as_percent_of_the_mean_size": 0.0, "mean_absolute_difference_in_changes_between_members_as_percent_of_their_mean_size": 3.1}, "PBEsol against r²SCAN": {"on_each_member's_sign": {"agree": 3, "disagree": 0}, "on_each_pair's_order": {"agree": 2, "disagree": 0, "too_close_to_tell": 1}, "mean_difference": 0.03, "mean_absolute_difference_as_percent_of_the_mean_size": 0.0, "mean_absolute_difference_in_changes_between_members_as_percent_of_their_mean_size": 0.0}}}, {"quantity": "shift of the named atom's line from the free molecule's, in eV", "methods_and_checks": ["Plane-wave PAW DFT in VASP 6.6.1, as the difference of total energies with and without a core hole, corrected on a surface for the hole's periodic images. Each functional takes the same structure, which r²SCAN+rVV10 in our DFT code relaxed, mostly from a learned potential's proposal. Each element's binding energies are tied to one measured line, so the functionals' agreement on their size shows little, and it's their changes between members that test them. The runs have a frozen core, and on our test molecules r²SCAN's 2p shifts of Al, Si, P and S were on average 6 to 7% larger than all-electron PySCF's, by up to 0.6 eV, and some metals' were off by as large a share or more. A small shift whose initial- and final-state parts nearly cancel can be off by a larger one. A member with unlike atoms of an element gives the sort that its note names. Unless the quantity names an element, that atom can be of another element from one member to the next, as the one that binds comes first. Outside metals each face has its own zero, its vacuum level, so a change of binding energy between faces includes that of their potentials, and spectra wouldn't show it as it stands. Members can differ in their site and coverage, and their own records have the known errors."], "members": [{"member": "HCHO", "note": "1s of O in CH2O, bonded to C, and to Si of the surface; counted from free HCHO's O bonded to C; its sort is unchecked against measurements", "r²SCAN": -1.34, "HSE06": -1.33, "PBEsol": -1.48}, {"member": "MeCHO", "note": "1s of O in C2H4O, bonded to C, and to Si of the surface; counted from free MeCHO's O bonded to C; its sort is unchecked against measurements", "r²SCAN": -0.58, "HSE06": -0.6, "PBEsol": -0.66}, {"member": "butanal", "note": "1s of O in C4H8O, bonded to C, and to Si of the surface; counted from free butanal's O bonded to C; its sort is unchecked against measurements", "r²SCAN": -0.42, "HSE06": -0.44, "PBEsol": -0.48}], "agreement": {"margin": 0.1, "all methods": {"on_each_member's_sign": {"agree": 3, "disagree": 0}, "on_each_pair's_order": {"agree": 3, "disagree": 0}}, "HSE06 against r²SCAN": {"on_each_member's_sign": {"agree": 3, "disagree": 0}, "on_each_pair's_order": {"agree": 3, "disagree": 0}, "mean_difference": -0.01, "mean_absolute_difference_as_percent_of_the_mean_size": 2.1, "mean_absolute_difference_in_changes_between_members_as_percent_of_their_mean_size": 3.3}, "PBEsol against r²SCAN": {"on_each_member's_sign": {"agree": 3, "disagree": 0}, "on_each_pair's_order": {"agree": 3, "disagree": 0}, "mean_difference": -0.0933, "mean_absolute_difference_as_percent_of_the_mean_size": 12.0, "mean_absolute_difference_in_changes_between_members_as_percent_of_their_mean_size": 8.7}}}, {"quantity": "C 1s binding energy from the clean face's vacuum level, in eV", "methods_and_checks": ["Plane-wave PAW DFT in VASP 6.6.1, as the difference of total energies with and without a core hole, corrected on a surface for the hole's periodic images. Each functional takes the same structure, which r²SCAN+rVV10 in our DFT code relaxed, mostly from a learned potential's proposal. Each element's binding energies are tied to one measured line, so the functionals' agreement on their size shows little, and it's their changes between members that test them. The runs have a frozen core, and on our test molecules r²SCAN's 2p shifts of Al, Si, P and S were on average 6 to 7% larger than all-electron PySCF's, by up to 0.6 eV, and some metals' were off by as large a share or more. A small shift whose initial- and final-state parts nearly cancel can be off by a larger one. A member with unlike atoms of an element gives the sort that its note names. Unless the quantity names an element, that atom can be of another element from one member to the next, as the one that binds comes first. Outside metals each face has its own zero, its vacuum level, so a change of binding energy between faces includes that of their potentials, and spectra wouldn't show it as it stands. Members can differ in their site and coverage, and their own records have the known errors."], "members": [{"member": "HCHO", "note": "1s of C in CH2O, bonded to 2 H and O, and to O of the surface; its sort is unchecked against measurements", "r²SCAN": 293.97, "HSE06": 294.05, "PBEsol": 293.83}, {"member": "MeCHO", "note": "1s of C in C2H4O, bonded to H, O and C, and to O of the surface; its sort is unchecked against measurements", "r²SCAN": 293.89, "HSE06": 293.99, "PBEsol": 293.81}, {"member": "butanal", "note": "1s of C in C4H8O, bonded to H, O and C, and to O of the surface; its sort is unchecked against measurements", "r²SCAN": 293.62, "HSE06": 293.72, "PBEsol": 293.54}], "agreement": {"margin": 0.1, "all methods": {"on_each_member's_sign": {"agree": 3, "disagree": 0}, "on_each_pair's_order": {"agree": 2, "disagree": 0, "too_close_to_tell": 1}}, "HSE06 against r²SCAN": {"on_each_member's_sign": {"agree": 3, "disagree": 0}, "on_each_pair's_order": {"agree": 2, "disagree": 0, "too_close_to_tell": 1}, "mean_difference": 0.0933, "mean_absolute_difference_as_percent_of_the_mean_size": 0.0, "mean_absolute_difference_in_changes_between_members_as_percent_of_their_mean_size": 5.7}, "PBEsol against r²SCAN": {"on_each_member's_sign": {"agree": 3, "disagree": 0}, "on_each_pair's_order": {"agree": 2, "disagree": 0, "too_close_to_tell": 1}, "mean_difference": -0.1, "mean_absolute_difference_as_percent_of_the_mean_size": 0.0, "mean_absolute_difference_in_changes_between_members_as_percent_of_their_mean_size": 17.1}}}, {"quantity": "shift from the substrate's own line, of a surface atom that the species has changed, in eV", "methods_and_checks": ["Plane-wave PAW DFT in VASP 6.6.1, as the difference of total energies with and without a core hole, corrected on a surface for the hole's periodic images. Each functional takes the same structure, which r²SCAN+rVV10 in our DFT code relaxed, mostly from a learned potential's proposal. Each element's binding energies are tied to one measured line, so the functionals' agreement on their size shows little, and it's their changes between members that test them. The runs have a frozen core, and on our test molecules r²SCAN's 2p shifts of Al, Si, P and S were on average 6 to 7% larger than all-electron PySCF's, by up to 0.6 eV, and some metals' were off by as large a share or more. A small shift whose initial- and final-state parts nearly cancel can be off by a larger one. A member with unlike atoms of an element gives the sort that its note names. Unless the quantity names an element, that atom can be of another element from one member to the next, as the one that binds comes first. Outside metals each face has its own zero, its vacuum level, so a change of binding energy between faces includes that of their potentials, and spectra wouldn't show it as it stands. Members can differ in their site and coverage, and their own records have the known errors."], "members": [{"member": "HCHO", "note": "2p3/2 of surface Si bonded to 3 O, and to O of the species; its sort is unchecked against measurements", "r²SCAN": -0.1, "HSE06": -0.09, "PBEsol": -0.09}, {"member": "MeCHO", "note": "2p3/2 of surface Si bonded to 3 O, and to O of the species; its sort is unchecked against measurements", "r²SCAN": -0.17, "HSE06": -0.16, "PBEsol": -0.16}, {"member": "butanal", "note": "2p3/2 of surface Si bonded to 3 O, and to O of the species; its sort is unchecked against measurements", "r²SCAN": -0.22, "HSE06": -0.21, "PBEsol": -0.21}], "agreement": {"margin": 0.1, "all methods": {"on_each_member's_sign": {"agree": 2, "disagree": 0, "too_close_to_tell": 1}, "on_each_pair's_order": {"agree": 1, "disagree": 0, "too_close_to_tell": 2}}, "HSE06 against r²SCAN": {"on_each_member's_sign": {"agree": 2, "disagree": 0, "too_close_to_tell": 1}, "on_each_pair's_order": {"agree": 1, "disagree": 0, "too_close_to_tell": 2}, "mean_difference": 0.01, "mean_absolute_difference_as_percent_of_the_mean_size": 6.1, "mean_absolute_difference_in_changes_between_members_as_percent_of_their_mean_size": null}, "PBEsol against r²SCAN": {"on_each_member's_sign": {"agree": 2, "disagree": 0, "too_close_to_tell": 1}, "on_each_pair's_order": {"agree": 1, "disagree": 0, "too_close_to_tell": 2}, "mean_difference": 0.01, "mean_absolute_difference_as_percent_of_the_mean_size": 6.1, "mean_absolute_difference_in_changes_between_members_as_percent_of_their_mean_size": null}}}]}